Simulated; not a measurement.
{"formula": "AgHfSi2O7", "space_group": "C2", "property": "band gap", "method": {"name": "HSE06, without phonons or spin–orbit coupling, but for the values that name the coupling", "program": "dft", "known_error": "We have no test on such magnets, and in our tests on 44 magnetic insulators of 3d metals HSE06 missed the measured gap by 0.7 eV on average."}, "notes": ["Whether the gap is direct is judged in the zone of the magnetic cell, which is twice as large as the crystal's primitive cell and folds its bands.", "That is with the moments along c, and is only an estimate, since a magnet's band edges may be other states in the two methods.", "The remaining notes are on the crystal's structure and ground state.", "r²SCAN can choose the wrong magnetic order, or give one to a crystal that really has none."], "values": {"band_gap_eV": 2.1, "gap_type": "indirect", "least_direct_gap_eV": 2.18, "band_gap_with_spin_orbit_eV": 2.09, "sizes_of_the_largest_moments_within_atomic_spheres_μB": {"Ag": 0.54}}, "structure": {"cell": {"a": 6.818, "b": 8.541, "c": 4.752, "beta": 103.63}, "sites": [["Ag", "2a", 0, 0, 0], ["Hf", "2a", 0, 0.617, 0], ["Si", "4c", 0.204, 0.2898, 0.414], ["O", "2b", 0, 0.229, 0.5], ["O", "4c", 0.1215, 0.8006, 0.2857], ["O", "4c", 0.1699, 0.4562, 0.2519], ["O", "4c", 0.2444, 0.6532, 0.8011]], "relaxed_in": "r²SCAN", "starting_structure": "a calculated one from the Open Quantum Materials Database"}, "ground_state": {"method": "r²SCAN", "program": "dft", "energy_above_hull_meV_per_atom": 63, "band_gap_eV": 0.78, "band_gap_with_spin_orbit_eV": 0.76, "magnetic_order": "antiferromagnetic"}, "notes_on_the_results": {"notes": ["The gap with spin–orbit coupling is HSE06's, less the 0.01 eV that the coupling takes from the gap in r²SCAN on this structure."]}, "run_times": {"this_property": ["HSE06 single point with band energies (22 atoms, 36 k-points, bands at 10 k-points, spin-polarised): 58 s on 16 vCPUs (AMD EPYC)."]}}